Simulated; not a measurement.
{"material": "amorphous Ta₈₇Hf₇Ti₆ oxide", "family": "optical oxide films and glasses", "design": {"base": "Ta", "second": "Hf", "second_percent": 7, "third": "Ti", "third_percent": 6, "fourth": null, "fourth_percent": 0}, "nominal_atomic_percent": {"Hf": 2.04, "O": 70.89, "Ta": 25.33, "Ti": 1.75}, "method": "One cell of this glass, which learned potentials quenched from the melt and DFT then relaxed. One cell's values scatter about the glass's. Springs kept the hot anions from pairing. So fast a quench leaves more disorder than a real glass has, and the composition may really crystallise or unmix. VASP then calculated the cells in r²SCAN+rVV10 at one k-point, without spin. A cell counts as relaxed if no force is over 0.15 eV/Å. A learned potential proposes how the ions follow a strain or a field, and directions in which it slides are pinned. That can leave one cell's modulus a fifth too high. The moduli are Voigt's averages, an upper bound. Neighbours are counted within 1.32 times the cation's usual distance to its three nearest anions, and their means are over the cations. The mean bond length averages each kind of bond's median. The formation energy is from the elements' crystals and molecules, whose runs had their own cutoff and k-meshes, with no correction. The electrons' responses are plain r²SCAN's. The spectrum is of independent electrons on a finer mesh, with the empty bands raised by HSE06's shift. Tauc's line is fitted where α is 30,000 to 200,000 per cm, and no gap is given where it ends well below the cells' lowest transitions. The index is at 633 nm, from ε∞ in a finite field, with that spectrum's dispersion.", "check_against_measurements": {"summary": "Against measurements on dense films and bulk glasses of oxides and oxynitrides, this method's mean error, and its root-mean-square error in a change, were: density 1% low and 5% (45 cases); Young's modulus 18% low and 21% (29 cases); index 1% high and 3% (34 cases); dielectric constant κ 3% low and 37% (76 cases); Tauc gap 13% low and 23% (31 cases, and 1 with no value). Over amorphous materials of all sorts, they were 1% high and 2% for 50 bond lengths, and 1% high and 13% for 53 coordination numbers. No formation energy or thermal conductivity was compared.", "properties": {"density": {"bar": "met", "least_change_taken_as_resolved": "12%"}, "Young's modulus": {"bar": "missed, with an error in a change of 21% (23% among films), against a bar of 11% and 64% for predicting no change", "least_change_taken_as_resolved": "26%"}, "refractive index": {"bar": "missed, with an error in a change of 4.1% among films, against a bar of 3.5% and 19% for predicting no change", "least_change_taken_as_resolved": "7%"}, "dielectric constant κ": {"bar": "missed, with an error in a change of 37% (45% among films), against a bar of 15% and 90% for predicting no change", "least_change_taken_as_resolved": "57%"}, "Tauc gap": {"bar": "missed, with an error in a change of 23%, against a bar of 9% and 39% for predicting no change", "least_change_taken_as_resolved": "26%"}, "mean bond length": {"bar": "missed, with an error in a change of 2.7% among films, against a bar of 2% and 22% for predicting no change", "least_change_taken_as_resolved": "4%"}, "mean coordination number": {"bar": "missed, with an error in a change of 13% (15% among films), against a bar of 10% and 69% for predicting no change", "least_change_taken_as_resolved": "17%"}}}, "atoms_in_the_cell": {"Hf": 2, "O": 73, "Ta": 26, "Ti": 2}, "density_g_per_cm3": 7.575, "youngs_modulus_gpa": 101.046, "mean_coordination": 5.667, "mean_bond_length_angstrom": 1.967, "formation_energy_ev_per_atom": -3.099, "bulk_modulus_gpa": 75.607, "shear_modulus_gpa": 39.556, "failures": [], "structure_from_the_learned_potential": {"cubic_cell_side_angstrom": 11.187, "positions_angstrom": {"Hf": [[7.987, 9.184, 5.952], [3.744, 5.221, 5.22]], "O": [[0.423, 8.668, 1.541], [2.469, 7.137, 1.1], [5.867, 4.127, 8.011], [6.074, 1.659, 4.182], [3.038, 2.764, 7.958], [4.549, 4.413, 3.375], [3.655, 5.382, 7.23], [3.666, 1.518, 2.189], [5.757, 2.868, 1.648], [1.667, 9.206, 5.263], [7.775, 4.549, 4.41], [7.738, 2.958, 9.878], [6.933, 8.365, 4.314], [9.1, 0.551, 9.141], [1.487, 7.097, 8.421], [7.053, 6.273, 2.595], [4.121, 9.405, 0.462], [10.896, 6.055, 2.959], [0.495, 0.023, 3.949], [3.16, 4.128, 1.196], [0.394, 6.485, 5.854], [10.005, 9.077, 5.318], [5.327, 10.14, 8.828], [8.368, 9.252, 7.985], [6.127, 8.461, 7.094], [8.911, 6.976, 0.623], [6.16, 10.787, 2.253], [10.034, 4.603, 5.418], [7.195, 2.143, 6.779], [2.687, 9.802, 2.824], [1.65, 9.088, 10.174], [9.548, 2.825, 7.653], [0.537, 9.404, 7.527], [8.886, 10.231, 1.536], [2.532, 2.025, 10.717], [8.907, 1.88, 4.652], [6.714, 7.343, 9.977], [6.674, 8.544, 1.363], [1.783, 3.879, 5.614], [4.21, 3.139, 5.49], [6.609, 10.796, 6.344], [2.985, 7.174, 5.525], [1.038, 2.033, 1.851], [8.47, 6.98, 5.815], [1.689, 10.991, 0.942], [7.608, 1.105, 0.426], [3.323, 8.989, 7.417], [11.115, 3.529, 3.536], [3.769, 0.568, 6.714], [5.055, 6.176, 0.835], [7.201, 10.041, 10.473], [8.049, 10.632, 4.343], [9.116, 8.196, 3.011], [8.672, 3.227, 2.027], [8.407, 5.123, 7.751], [4.915, 3.559, 10.287], [10.296, 1.137, 0.317], [11.133, 4.939, 8.118], [5.584, 5.998, 5.329], [10.083, 9.552, 10.239], [2.805, 1.493, 4.34], [0.325, 3.966, 10.771], [4.17, 7.298, 3.204], [0.47, 1.488, 9.299], [0.067, 6.891, 10.525], [2.719, 5.058, 9.725], [4.943, 0.851, 11.109], [2.292, 5.517, 3.622], [9.768, 0.073, 6.523], [0.924, 1.085, 6.585], [4.572, 9.633, 5.046], [7.337, 4.864, 0.249], [10.051, 7.386, 8.131]], "Ta": [[9.241, 3.47, 3.876], [4.035, 4.197, 8.586], [7.629, 9.547, 2.792], [6.804, 8.848, 8.854], [3.322, 8.635, 4.212], [6.957, 6.676, 0.661], [1.845, 0.602, 2.707], [2.186, 9.119, 0.746], [7.126, 6.364, 4.452], [0.075, 10.321, 5.639], [8.988, 11.085, 11.004], [4.759, 10.159, 6.997], [10.338, 1.245, 7.951], [7.38, 3.018, 0.676], [0.631, 5.045, 4.488], [0.023, 8.498, 9.225], [0.881, 5.465, 9.603], [2.539, 2.032, 6.249], [0.681, 2.158, 11.092], [5.681, 10.448, 0.481], [3.575, 5.864, 1.892], [10.268, 7.405, 1.842], [9.876, 5.996, 6.889], [4.074, 2.574, 0.417], [7.628, 3.451, 8.105], [4.539, 2.539, 3.649]], "Ti": [[7.334, 1.043, 5.353], [1.933, 7.97, 6.881]]}}, "structure_relaxed_by_dft": {"cubic_cell_side_angstrom": 11.151, "positions_angstrom": {"Hf": [[8.042, 9.201, 5.955], [3.784, 5.213, 5.217]], "O": [[0.439, 8.67, 1.538], [2.447, 7.102, 1.121], [5.852, 4.169, 8.016], [6.052, 1.647, 4.166], [3.036, 2.779, 7.927], [4.577, 4.428, 3.379], [3.607, 5.379, 7.23], [3.627, 1.473, 2.167], [5.684, 2.806, 1.67], [1.686, 9.153, 5.234], [7.798, 4.574, 4.382], [7.75, 2.936, 9.859], [6.996, 8.374, 4.311], [9.019, 0.561, 9.055], [1.489, 7.083, 8.44], [6.978, 6.29, 2.599], [4.147, 9.356, 0.481], [10.893, 6.048, 2.949], [0.492, 0.016, 3.933], [3.147, 4.07, 1.243], [0.442, 6.489, 5.88], [10.011, 9.012, 5.227], [5.326, 10.087, 8.799], [8.366, 9.182, 7.979], [6.116, 8.424, 7.03], [8.867, 6.862, 0.588], [6.132, 10.731, 2.264], [10.026, 4.609, 5.424], [7.114, 2.159, 6.769], [2.685, 9.779, 2.802], [1.689, 9.065, 10.133], [9.498, 2.82, 7.559], [0.55, 9.372, 7.499], [8.887, 10.312, 1.532], [2.44, 2.094, 10.628], [8.914, 1.892, 4.725], [6.646, 7.25, 9.928], [6.709, 8.535, 1.329], [1.757, 3.852, 5.621], [4.19, 3.123, 5.464], [6.61, 10.774, 6.35], [3.018, 7.148, 5.501], [0.974, 2.008, 1.828], [8.491, 6.974, 5.822], [1.676, 10.959, 0.899], [7.379, 1.009, 0.356], [3.329, 8.938, 7.382], [11.097, 3.523, 3.534], [3.751, 0.559, 6.676], [5.015, 6.151, 0.802], [7.222, 9.938, 10.404], [8.048, 10.642, 4.327], [9.118, 8.164, 2.874], [8.588, 3.111, 2.054], [8.389, 5.13, 7.768], [4.922, 3.484, 10.265], [10.08, 1.313, 0.266], [11.125, 4.914, 8.117], [5.608, 5.991, 5.375], [10.082, 9.594, 10.228], [2.783, 1.518, 4.304], [0.275, 4.025, 10.79], [4.206, 7.251, 3.202], [0.395, 1.499, 9.26], [0.061, 6.922, 10.585], [2.71, 5.054, 9.758], [4.814, 0.787, 11.049], [2.314, 5.497, 3.636], [9.68, 11.125, 6.5], [0.891, 1.062, 6.542], [4.589, 9.614, 5.009], [7.248, 4.799, 0.306], [10.051, 7.351, 8.17]], "Ta": [[9.228, 3.446, 3.866], [4.021, 4.211, 8.599], [7.668, 9.542, 2.774], [6.774, 8.753, 8.803], [3.341, 8.599, 4.185], [6.92, 6.649, 0.654], [1.83, 0.588, 2.673], [2.219, 9.089, 0.754], [7.123, 6.38, 4.449], [0.098, 10.272, 5.606], [8.903, 11.074, 10.914], [4.766, 10.13, 6.963], [10.287, 1.234, 7.867], [7.308, 2.961, 0.68], [0.644, 5.051, 4.49], [0.048, 8.511, 9.216], [0.878, 5.497, 9.607], [2.53, 2.046, 6.22], [0.585, 2.205, 11.054], [5.717, 10.413, 0.472], [3.568, 5.813, 1.9], [10.3, 7.336, 1.73], [9.861, 5.977, 6.893], [4.006, 2.495, 0.388], [7.6, 3.454, 8.093], [4.526, 2.529, 3.6]], "Ti": [[7.308, 1.06, 5.346], [1.943, 7.911, 6.854]]}}, "run_times": ["melt and quench on the learned potential PET-MAD-S 1.6 (with VASP's single points, to correct its pressure), 6 runs (100 to 103 atoms): 3,944 to 8,437 s each on 4 vCPUs (AMD EPYC, Intel Xeon).", "r²SCAN+rVV10 relaxation in VASP, 6 runs (100 to 103 atoms): 637 to 2,252 s each on 16 vCPUs (AMD EPYC, Intel Xeon).", "r²SCAN response to a field in VASP, 4 runs (100 to 103 atoms): 1,394 to 4,091 s each on 16 vCPUs (AMD EPYC, Intel Xeon).", "r²SCAN+rVV10 force constants in VASP, 4 runs (100 to 103 atoms): 551 to 1,047 s each on 16 vCPUs (AMD EPYC, Intel Xeon).", "r²SCAN+rVV10 elastic constants in VASP, 6 runs (100 to 103 atoms): 1,020 to 2,261 s each on 16 vCPUs (AMD EPYC, Intel Xeon).", "HSE06 levels in VASP, 4 runs (100 to 103 atoms): 325 to 398 s each on 16 vCPUs (AMD EPYC, Intel Xeon).", "r²SCAN optical spectrum in VASP, 4 runs (100 to 103 atoms): 547 to 878 s each on 16 vCPUs (AMD EPYC, Intel Xeon)."]}